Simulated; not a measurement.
{"formula": "NaGaUO5", "space_group": "C2/c", "property": "relaxed structure and formation energy", "method": {"name": "r²SCAN", "program": "dft", "known_error": "On compounds of Pa to Cm in our tests, with or without rVV10, it missed over 50 measured formation enthalpies by 0.07 to 0.08 eV per atom and 147 volumes by 2.2% on average. Its competing phases and elements may have used any of our builds. Put on one zero, their energies agreed within 0.13 meV per atom in nine of ten, but about one magnetic run in fifty ended in another state."}, "notes": ["A learned potential took the relaxation's first steps, and DFT finished it. No distortion of lower symmetry was looked for, except any that an order of spins or orbitals brings, so the crystal may be unstable against one.", "The values with spin–orbit coupling rest on a further run, with no atom moved. All the others leave it out. With Pa to Cm we haven't tested the coupling's effect on the formation energy against measurement, and it can differ much between functionals and between programs.", "The hull is built from a list of measured and predicted phases of these elements, in the same method. Most of those were relaxed by a learned potential and then loosely by DFT, which in a few left the potential's cell as it was.", "In our tests the cohesive energies of Th to Cm missed by up to 1 eV per atom.", "A label such as O1 counts that element's sites, in the structure's order.", "The formation energy is relative to bcc Na, α-Ga, α-U and O₂ molecules.", "Our list of phases has no other structure of this formula, so none was compared.", "Uranium has no stable isotope, so this crystal is radioactive.", "Where empty 5f levels set the gap, that in r²SCAN can be far narrower than a hybrid functional's, and we haven't tested it against measurement.", "With spin–orbit coupling a gap in r²SCAN is usually too narrow, so it needn't be nearer the real one than the gap without."], "structure": {"cell": {"a": 6.982, "b": 9.335, "c": 7.881, "beta": 114.82}, "sites": [["Na", "4e", 0, 0.3348, 0.25], ["Ga", "4e", 0, 0.6872, 0.25], ["U", "4a", 0, 0, 0], ["O", "4e", 0, 0.0816, 0.25], ["O", "8f", 0.1109, 0.1972, 0.6249], ["O", "8f", 0.1931, 0.4366, 0.9148]], "relaxed_in": "r²SCAN", "before_relaxation": {"source": "a calculated one from the Alexandria database", "space_group": "C2/c", "cell": {"a": 7.163, "b": 9.412, "c": 7.979, "beta": 115.36}, "sites": [["Na", "4e", 0, 0.3318, 0.25], ["Ga", "4e", 0, 0.6853, 0.25], ["U", "4a", 0, 0, 0], ["O", "4e", 0, 0.0773, 0.25], ["O", "8f", 0.1012, 0.2001, 0.6181], ["O", "8f", 0.196, 0.4405, 0.9084]]}}, "values": {"formation_energy_eV_per_atom": -2.669, "energy_above_hull_meV_per_atom": 63, "cohesive_energy_eV_per_atom": 5.62, "band_gap_eV": 2.24, "gap_is_direct": true, "least_direct_gap_eV": 2.24, "density_g_per_cm3": 5.85, "volume_Å3_per_atom": 14.57, "magnetic_order": "none", "formation_energy_with_spin_orbit_eV_per_atom": -2.704, "band_gap_with_spin_orbit_eV": 1.91, "least_direct_gap_with_spin_orbit_eV": 1.91, "dimensions_of_bonding": 3, "is_polar": false, "nearest_neighbours_Å": {"Ga–O": 1.84, "U–O": 2.05, "Na–O": 2.36}, "neighbours": {"Na": "7 O (5 at 2.36 to 2.57 and 2 at 3.01 Å) [2 more O at 3.56 Å]", "Ga": "4 O at 1.84 Å [GaO₄ tetrahedron, angles 102 to 114°]", "U": "6 O (2 at 2.05, 2 at 2.08 and 2 at 2.11 Å) [UO₆ octahedron]", "O1": "2 U at 2.11 Å (138° apart) and 1 Na at 2.36 Å", "O2": "1 Ga at 1.84 Å, 1 U at 2.08 Å and 2 Na at 2.49 and 3.01 Å", "O3": "1 Ga at 1.84 Å, 1 U at 2.05 Å and 1 Na at 2.57 Å"}, "shortest_distances_of_other_pairs_Å": {"Na–Ga": 3.29, "Ga–U": 3.52, "Na–U": 3.56, "U–U": 3.94}, "lowest_mixture_of_other_formulas": [{"formula": "Na2U2O7", "space_group": "C2/m", "share_of_atoms": 0.688, "formation_energy_eV_per_atom": -3.025, "structure_is_from": "the Materials Project"}, {"formula": "Ga2O3", "space_group": "C2/m", "share_of_atoms": 0.312, "formation_energy_eV_per_atom": -2.087, "structure_is_from": "the Materials Project"}], "energy_above_that_mixture_meV_per_atom": 63}, "notes_on_the_results": {"notes": ["Through its 7 O, Na shares edges with 2 Na, 1 Ga and 4 U, and corners with 4 Ga. Through its 4 O, Ga shares an edge with 1 Na, and corners with 4 Na and 4 U. Through its 6 O, U shares edges with 4 Na, and corners with 4 Ga and 2 U (U–O–U 138°).", "No moments survive from a start with parallel spins.", "The band gap is direct, at Γ."]}, "run_times": {"relaxation_and_ground_state": ["The learned potential PET-OMat, first guess at the structure, which DFT may not use (16 atoms): 6 s on 4 vCPUs (AMD EPYC).", "r²SCAN single point, 2 runs (16 atoms): 6 s (30 k-points) and 17 s (45 k-points, spin-polarised) on 4 vCPUs (Intel Xeon).", "r²SCAN single point (16 atoms, 180 k-points): 10 s on 16 vCPUs (Intel Xeon).", "r²SCAN relaxation (16 atoms, 45 k-points, 9 steps): 40 s on 16 vCPUs (Intel Xeon).", "r²SCAN single point with band energies (16 atoms, 45 k-points, bands at 108 k-points): 8 s on 16 vCPUs (Intel Xeon).", "r²SCAN single point with band energies (16 atoms, 45 k-points, bands at 14 k-points): 10 s on 4 vCPUs (Intel Xeon).", "r²SCAN+SOC single point with band energies, 2 runs (16 atoms, 30 k-points): 12 s (bands at 9 k-points) and 21 s (with a search for the band edges over many further k-points) on 16 vCPUs (Intel Xeon).", "Together these used 27 vCPU-minutes."]}}